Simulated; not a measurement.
{"formula": "Y6AgTe5", "space_group": "C2/m", "property": "plasma frequency and Fermi velocity", "method": {"name": "r²SCAN+rVV10", "program": "The DFT code and BoltzTraP2 26.3.1", "known_error": "In our tests on 28 metals, its plasma frequencies missed the measured ones by 13% in the median and were mostly too high, most of all in the magnets Fe and FeSn, at 1.7 and 2.6 times the measured."}, "notes": ["BoltzTraP2 interpolated the bands from 464 irreducible k-points. The sums over the Fermi surface are at 300 K, without spin–orbit coupling. The plasma frequency is Drude's, unscreened. All electrons are taken to have one mean free path λ, which isn't calculated. Correlations that make electrons heavier are left out."], "structure": {"cell": {"a": 7.515, "b": 12.983, "c": 7.494, "beta": 109.44}, "sites": [["Ag", "2a", 0, 0, 0], ["Y", "4i", 0.2323, 0, 0.7566], ["Y", "8j", 0.2343, 0.1572, 0.2347], ["Te", "2d", 0, 0.5, 0.5], ["Te", "4g", 0, 0.3357, 0], ["Te", "4h", 0, 0.1764, 0.5]], "relaxed_in": "r²SCAN+rVV10", "starting_structure": "a calculated one from the Alexandria database"}, "values": {"plasma_frequency_eV": 2.24, "rms_fermi_velocity_1e5_m_per_s": 3.94, "resistivity_times_mean_free_path_1e-16_ohm_m2": 41.1, "lowest_plasma_frequency_eV": 2.19, "highest_plasma_frequency_eV": 2.3, "resistivity_times_mean_free_path_along_best_axis_1e-16_ohm_m2": 39.3, "resistivity_times_mean_free_path_along_worst_axis_1e-16_ohm_m2": 42.6}, "ground_state": {"method": "r²SCAN+rVV10", "program": "dft", "energy_above_hull_meV_per_atom": 3, "magnetic_order": "none"}, "notes_on_the_results": {"notes": ["The plasma frequency is 2.30 eV at 13° from [10−1], 2.23 at 14° from [101] and 2.19 along b, with a root mean square of 2.24. On their own k-mesh, these sums have 0.36 states per eV and atom at the Fermi level.", "The resistivity times λ is 39.3 × 10⁻¹⁶ Ω m² at 10° from [10−1], 41.5 along b and 42.6 at 10° from [101], with a harmonic mean of 41.1."]}, "run_times": {"this_property": ["r²SCAN+rVV10 single point with band energies, 5 runs (12 atoms, 135 k-points): from 16 s (bands at 76 k-points) to 44 s (bands at 320 k-points) on 16 vCPUs (AMD EPYC), summing to 2.7 min.", "BoltzTraP2, band interpolation and Boltzmann transport, 3 runs (12 atoms): from 3 s (6 bands, 76 irreducible k-points) to 4 s (7 bands, 183 irreducible k-points) on 4 vCPUs (AMD EPYC), summing to 10 s.", "Together these used 44 vCPU-minutes."]}}